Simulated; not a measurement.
{"title": "SnH₃* → SnH₂* + H*, at the two atoms of one dimer (Si–SnH₃ and Si–H) on Si₀.₅Ge₀.₅(001)-2×1, strained to the lattice of Si (−2.0%)", "sort": "decomposition of an adsorbed fragment", "process": "epitaxy on Si₀.₅Ge₀.₅ from the vapour, or its doping, pretreatment or contamination", "equation": "SnH₃* → SnH₂* + H*", "surface": "Si₀.₅Ge₀.₅(001)-2×1, strained to the lattice of Si (−2.0%): rows of dimers, eight to a cell. It is clean but for the reacting site. The site is the two atoms of one dimer (Si and Si), of which the first bears SnH₃ and the second H. In the equation, * marks a group on the surface.", "series": [{"series": "decomposition of an adsorbed fragment, as the reaction changes (crystal: Si₀.₅Ge₀.₅; face: (001)-2×1; cover of the other sites: none; site: the two atoms of one dimer; other atom's group: H; strain: that of growth on Si)", "what_changes": "the reaction", "here": "SnH₃* → SnH₂* + H*, at the two atoms of one dimer (Si–SnH₃ and Si–H)"}, {"series": "decomposition of an adsorbed fragment, as the crystal changes (reaction: SnH₃* → SnH₂* + H*; face: (001)-2×1; cover of the other sites: none; other atom's group: H; strain: that of growth on Si; at the two atoms of one dimer (Si–SnH₃ and Si–H))", "what_changes": "the crystal", "here": "Si₀.₅Ge₀.₅"}], "method": {"slab": "The slab has 7 atomic layers, and was built, before its strain, at the weighted mean of the r²SCAN+rVV10 lattice constants of Si and Ge. Its atoms are in one fixed random arrangement, apart from the site's, and other arrangements would give other values. Its lowest two layers are held, as is the underside's ending of H. The top's reconstruction and cover were chosen, and weren't tested against others. For this record DFT relaxed all but the 64 held atoms of the slab's 149 (SnGe₅₅Si₅₇H₃₆), in a periodic cell of 15.37 by 15.37 Å at 90° (2.36 nm²) that is 25 Å high.", "dft": "Plane-wave PAW DFT in our DFT code, with a cutoff of 510 eV (around which the plane waves fade out), the single k-point (0.25, 0.25), Gaussian smearing of 0.02 eV and a dipole correction. Structures were converged on r²SCAN+rVV10's own forces, to 0.03 eV/Å unless a doubt says otherwise, by our optimiser, in which a learned potential only chooses the next point. Each energy is then a single point with a search for lower electronic states, magnetic ones included. The values in HSE06-D3(BJ), rev-vdW-DF2 and RPBE are such single points on r²SCAN+rVV10's structures, and not those methods' own minima or saddles. RPBE has no dispersion term, so can put a state that dispersion binds, as it does a large adsorbed molecule, far too high.", "search": "Paths were searched with the potential PET-MAD (PET-MAD-S 1.6, learned from r²SCAN without spin), with D3(BJ) added. From 7 choices of reacting atoms it relaxed 96 poses with the bonds half made, tried to climb from 14 of them to saddles, and drove the bonds from 10 other starts, and found 8 paths, repeats included. The choices were of these sorts: the group's H moves to a surface Ge atom that is two bonds from its site, and its Sn atom bonds to a surface Si atom that is bonded to its site; the group's H moves to a surface Ge atom that is two bonds from its site, and its Sn atom bonds to a surface Si atom that is two bonds from its site; the group's H moves to a surface Si atom that is two bonds from its site, and its Sn atom bonds to a surface Si atom that is bonded to its site; the group's H moves to a surface Si atom that is two bonds from its site, and its Sn atom bonds to a surface Ge atom that is two bonds from its site; the group's H moves to a surface Si atom that is three or more bonds from its site, and its Sn atom bonds to a surface Si atom that is bonded to its site; the group's H moves to a surface Si atom that is three or more bonds from its site, and its Sn atom bonds to a surface Ge atom that is two bonds from its site; the group's H moves to a surface Si atom that is three or more bonds from its site, and its Sn atom bonds to a surface Si atom that is two bonds from its site. 5 of the lowest paths were then tried in DFT. The record gives one that runs downhill from the gas if there is one, and otherwise the lowest, preferring those without side reactions. Each saddle has a negative curvature in DFT, and was followed down on both sides. A lower path, or another reaction altogether, may exist.", "zero_point_terms": "They are harmonic, from the vibrations of 13 atoms at and around the reacting bonds, with all the others held. Each is for r²SCAN+rVV10's own states, and needn't suit a method whose value is between others.", "warnings": "The optimiser's points go through the program's interface for dynamics, which can warn of a trajectory's energy whenever the search jumps to an unrelated structure. A real change of electronic state at a given structure shows against its single point, and is then listed as a doubt."}, "known_errors": ["This sort of step missed our check against measurements. Against a barrier that we estimated from the measured lifetime of SiH₃ on Si(001) and an assumed prefactor, with zero-point terms added and the lowest of our mechanisms, r²SCAN+rVV10 was 0.34 eV too low (36% of its size). On the same structures the error was 0.34 eV (37%) in HSE06-D3(BJ), 0.53 eV (56%) in rev-vdW-DF2, 0.40 eV (43%) in RPBE.", "In 94 random steps of this kind, a second search with two to four times the tries found a path more than 0.1 eV lower, or one with no barrier, in 6, where barriers averaged 1.0 eV. Six slower ones hadn't ended, and neither search can find a mechanism that wasn't among its routes.", "On our structures, mostly of non-metals, VASP's single points repeated 133 of r²SCAN+rVV10's barriers to 0.008 eV on average (1% of their mean size), and 159 reaction energies to 0.012 eV (1%). A finer k-mesh moved such values by under 0.01 eV on average (under 1%), and by 0.17 eV at most.", "Energies are electronic ones, extrapolated to no smearing, with no zero-point, thermal or entropy terms and no spin–orbit coupling. They hold for this slab and coverage, and the slab's size wasn't varied for this case."], "doubts": ["Some of these results are doubtful; see the notes after them."], "reacting_bonds": {"site_and_mechanism": "the group's H moves to a surface Si atom that is three or more bonds from its site, and its Sn atom bonds to a surface Si atom that is two bonds from its site", "bonds_to_form": ["H147–Si10", "Sn146–Si15"], "bonds_to_break": ["Sn146–H147"]}, "outcome": "One saddle was found on the path.", "values": [{"quantity": "barrier", "definition": "The energy of the saddle less that of the surface before the step.", "eV": {"r²SCAN+rVV10": 0.3, "HSE06-D3(BJ)": 0.34, "rev-vdW-DF2": 0.27, "RPBE": 0.45}, "agreement": "The slab's 3 methods with dispersion span 0.07 eV, or 23% of r²SCAN+rVV10's value.", "zero_point_term_to_add_eV": {"r²SCAN+rVV10": -0.03}}, {"quantity": "reverse barrier", "definition": "The energy of the saddle less that of the path's end.", "eV": {"r²SCAN+rVV10": 1.43, "HSE06-D3(BJ)": 1.32, "rev-vdW-DF2": 1.05, "RPBE": 1.19}, "agreement": "The slab's 3 methods with dispersion span 0.38 eV, or 27% of r²SCAN+rVV10's value.", "zero_point_term_to_add_eV": {"r²SCAN+rVV10": -0.06}}, {"quantity": "reaction energy", "definition": "The energy of the path's end less that of the surface before the step. It's negative where the step releases energy. The product is the minimum in which this path ends, relaxed again from a start with unpaired spins, and may not be the lowest.", "eV": {"r²SCAN+rVV10": -1.13, "HSE06-D3(BJ)": -0.99, "rev-vdW-DF2": -0.78, "RPBE": -0.74}, "agreement": "The slab's 3 methods with dispersion agree on the sign, and span 0.35 eV, or 31% of r²SCAN+rVV10's value. RPBE, without dispersion, has the same sign as r²SCAN+rVV10.", "zero_point_term_to_add_eV": {"r²SCAN+rVV10": 0.04}}], "rate_constants": {"about": "log₁₀ of rates in s⁻¹ over one saddle at one site, by harmonic transition-state theory. Each takes its method's energies, and r²SCAN+rVV10's quantum vibrations of the atoms that the zero-point terms cover, with those under 50 cm⁻¹ raised to that. The spread is that of the methods with dispersion. It isn't the whole error, since tunnelling, other paths, anharmonic motion and the other atoms' entropy are left out. None is given where a barrier is too low for the theory, or from a molecule that the method binds by under 3kT. They haven't been checked against measurements, and aren't rates of growth or etching.", "tables": [{"of": "From the surface before the step over the saddle.", "rates": [{"celsius": 400, "log10_per_second": {"r²SCAN+rVV10": 10.3, "HSE06-D3(BJ)": 10.0, "rev-vdW-DF2": 10.5, "RPBE": 9.2}, "spread_in_decades": 0.5}, {"celsius": 600, "log10_per_second": {"r²SCAN+rVV10": 10.8, "HSE06-D3(BJ)": 10.6, "rev-vdW-DF2": 11.0, "RPBE": 9.9}, "spread_in_decades": 0.4}, {"celsius": 800, "log10_per_second": {"r²SCAN+rVV10": 11.1, "HSE06-D3(BJ)": 10.9, "rev-vdW-DF2": 11.2, "RPBE": 10.4}, "spread_in_decades": 0.3}, {"celsius": 1000, "log10_per_second": {"r²SCAN+rVV10": 11.3, "HSE06-D3(BJ)": 11.2, "rev-vdW-DF2": 11.4, "RPBE": 10.7}, "spread_in_decades": 0.2}]}, {"of": "Backwards from the path's end over the saddle.", "rates": [{"celsius": 400, "log10_per_second": {"r²SCAN+rVV10": 3.0, "HSE06-D3(BJ)": 3.8, "rev-vdW-DF2": 5.8, "RPBE": 4.8}, "spread_in_decades": 2.8}, {"celsius": 600, "log10_per_second": {"r²SCAN+rVV10": 5.4, "HSE06-D3(BJ)": 6.0, "rev-vdW-DF2": 7.6, "RPBE": 6.8}, "spread_in_decades": 2.2}, {"celsius": 800, "log10_per_second": {"r²SCAN+rVV10": 6.9, "HSE06-D3(BJ)": 7.4, "rev-vdW-DF2": 8.7, "RPBE": 8.1}, "spread_in_decades": 1.8}, {"celsius": 1000, "log10_per_second": {"r²SCAN+rVV10": 8.0, "HSE06-D3(BJ)": 8.4, "rev-vdW-DF2": 9.5, "RPBE": 9.0}, "spread_in_decades": 1.5}]}]}, "notes": ["A separate search over sites and conformers found no product of this equation alone that lies more than 0.05 eV below this path's.", "Some of this surface's bare mixed dimers have Si up, as a row's tilts were started alternating. ", "HSE06-D3(BJ)'s values are less sure, since the program warned of the surface before the step, the saddle and the path's end (dispersion reference change)."], "states": {"about": "All of these are r²SCAN+rVV10's, unless a key names another method. An atom's number is its place in the cell, and a bonded neighbour is any atom within about 1.3 times the sum of the covalent radii, which at a saddle can be a mere contact. Energies count from the surface before the step, with any arriving gas far away. An imaginary wavenumber is from DFT's curvature along a direction that the optimiser's model gave, so its size is a lower limit. Stiff vibrations are the harmonic ones above 1300 cm⁻¹, of the atoms around the reacting bonds alone. Bader's charges are left out where their basins were doubtful, and on a slab with covalent bonds between like atoms, where their signs can mislead. Löwdin's are on another scale, and are too positive by the electrons that their orbitals miss, as their mean shows. Atoms' moments are Hirshfeld's. A slab's gap and edges are those of the whole thin slab at its k-points, surface states and underside included, so they aren't the material's own. Those points omit Γ, so they can overstate even the slab's gap, and serve only to compare states. The dipole is the whole cell's, and is positive where its positive end is on top.", "in_order": [{"state": "the surface before the step", "is": "a minimum", "energy_eV": 0.0, "lengths_Å": {"H147–Si10": 3.82, "Sn146–Si15": 4.23, "Sn146–H147": 1.72}, "stiff_vibrations_per_cm": [1876, 1911, 1923], "bonded_neighbours_Å": {"Si10": "Si26 2.33, Si9 2.34, Ge22 2.35", "Si15": "Si31 2.38, Si27 2.39, Ge16 2.38", "Sn146": "H149 1.71, H148 1.71, H147 1.72, Si11 2.57", "H147": "Sn146 1.72"}, "loewdin_charges_e": {"Si10": 0.25, "Si15": -0.12, "Sn146": 0.48, "H147": -0.1, "mean of all atoms": 0.03}, "gap_eV": {"r²SCAN+rVV10": 0.81, "HSE06-D3(BJ)": 1.19}, "band_edges_from_the_vacuum_eV": {"r²SCAN+rVV10": {"highest_filled": -5.2, "lowest_empty": -4.39}, "HSE06-D3(BJ)": {"highest_filled": -5.35, "lowest_empty": -4.16}}, "dipole_e_Å": -0.14}, {"state": "the path's start", "is": "a minimum", "energy_eV": 0.0, "lengths_Å": {"H147–Si10": 3.76, "Sn146–Si15": 4.29, "Sn146–H147": 1.72}}, {"state": "the saddle", "is": "a saddle", "energy_eV": 0.3, "lengths_Å": {"H147–Si10": 1.53, "Sn146–Si15": 4.18, "Sn146–H147": 2.45}, "angles_deg": {"Sn146–H147–Si10": 123, "H147–Sn146–Si15": 120}, "imaginary_wavenumber_per_cm": 46, "stiff_vibrations_per_cm": [1878, 1898, 1909], "bonded_neighbours_Å": {"Si10": "H147 1.53, Si26 2.35, Si9 2.52, Ge22 2.39", "Si15": "Si31 2.38, Si27 2.39, Ge16 2.39", "Sn146": "H149 1.71, H148 1.72, Si11 2.60", "H147": "Si10 1.53"}, "loewdin_charges_e": {"Si10": 0.16, "Si15": -0.14, "Sn146": 0.64, "H147": -0.08, "mean of all atoms": 0.03}, "gap_eV": {"r²SCAN+rVV10": 0.5, "HSE06-D3(BJ)": 0.79}, "dipole_e_Å": 0.11}, {"state": "the path's end", "is": "a minimum", "energy_eV": -1.13, "lengths_Å": {"H147–Si10": 1.49, "Sn146–Si15": 2.64, "Sn146–H147": 4.38}, "stiff_vibrations_per_cm": [1851, 1872, 2157], "bonded_neighbours_Å": {"Si10": "H147 1.49, Si26 2.35, Si9 2.39, Ge22 2.39", "Si15": "Si27 2.35, Si31 2.37, Ge16 2.45, Sn146 2.64", "Sn146": "H148 1.72, H149 1.72, Si15 2.64, Si11 2.65", "H147": "Si10 1.49"}, "loewdin_charges_e": {"Si10": 0.18, "Si15": -0.02, "Sn146": 0.44, "H147": -0.04, "mean of all atoms": 0.03}, "moments_muB": {"cell": 0.0, "Si9": 0.58, "Ge16": -0.54}, "gap_eV": {"r²SCAN+rVV10": 0.76, "HSE06-D3(BJ)": 1.09}, "dipole_e_Å": 0.0}]}, "structures": {"about": "Positions in Å of the reacting groups and the atoms that hold them, with the vacuum along +z. The slab is periodic in its plane, so two bonded atoms may be printed a cell apart. The minima and saddles are r²SCAN+rVV10's.", "the path's start": "Si9 0.57 7.77 15.53; Si10 2.80 7.69 14.82; Si11 8.35 7.76 15.30; Si15 8.22 11.52 15.55; Ge16 10.50 11.59 14.87; Ge22 3.77 5.63 14.22; Si26 3.68 9.70 14.03; Si27 7.86 9.69 14.05; Si31 7.83 13.32 14.06; Sn146 7.21 7.88 17.60; H147 5.56 8.26 17.32; H148 7.29 6.37 18.39; H149 7.89 9.07 18.63", "the saddle": "Si9 0.68 7.75 15.65; Si10 3.17 7.75 15.25; Si11 8.21 7.76 15.13; Si15 8.21 11.50 15.53; Ge16 10.50 11.60 14.86; Ge22 3.74 5.70 14.16; Si26 3.69 9.69 14.05; Si27 7.83 9.75 13.95; Si31 7.82 13.32 14.05; Sn146 6.30 8.04 16.86; H147 3.86 7.80 16.62; H148 5.89 6.89 18.07; H149 5.73 9.60 17.27", "the path's end": "Si9 0.77 7.75 15.21; Si10 3.16 7.75 15.28; Si11 8.39 7.89 15.30; Si15 8.42 11.38 15.27; Ge16 10.86 11.55 15.27; Ge22 3.72 5.71 14.18; Si26 3.71 9.68 14.06; Si27 7.91 9.62 13.80; Si31 7.80 13.35 14.12; Sn146 7.58 9.66 17.10; H147 3.62 7.82 16.70; H148 8.24 9.69 18.68; H149 5.87 9.66 17.21"}, "notes_on_the_results": {"doubts": ["A further relaxation, which began with an unpaired electron on each lone dangling bond, lowered the path's end by 0.23 eV in r²SCAN+rVV10, and the values use that form. The way to it wasn't calculated, and any other state with two such bonds may be too high by about as much."]}, "run_times": ["relaxations with the learned potential PET-MAD and D3(BJ) (149 atoms): 88 s on 8 vCPUs (Intel Xeon).", "r²SCAN+rVV10 relaxation in our DFT code, with the learned potential PET-MAD choosing the steps, 15 runs (149 to 151 atoms): 78 to 271 s each on 16 vCPUs (AMD EPYC, Intel Xeon).", "r²SCAN+rVV10 single point in our DFT code, with a search for lower electronic states, 16 runs (149 atoms): 220 to 757 s each on 16 vCPUs (AMD EPYC, Intel Xeon, Intel Xeon 6975P-C).", "search for the step's paths with the learned potential PET-MAD and D3(BJ) (149 atoms): 3,134 s on 16 vCPUs (AMD EPYC).", "r²SCAN+rVV10 search for saddles and their ends in our DFT code, with the learned potential PET-MAD choosing the steps (149 atoms): 10,657 s on 16 vCPUs (Intel Xeon).", "rev-vdW-DF2 single point in our DFT code, with a search for lower electronic states (149 atoms): 109 s on 16 vCPUs (AMD EPYC).", "RPBE single point in our DFT code, with a search for lower electronic states (149 atoms): 84 s on 16 vCPUs (AMD EPYC).", "HSE06-D3(BJ) single point in our DFT code, with a search for lower electronic states (149 atoms): 31 s on one H100.", "rev-vdW-DF2 single points on 2 structures in our DFT code, with a search for lower electronic states (149 atoms): 280 s on 16 vCPUs (AMD EPYC).", "RPBE single points on 2 structures in our DFT code, with a search for lower electronic states (149 atoms): 847 s on 16 vCPUs (Intel Xeon).", "HSE06-D3(BJ) single points on 2 structures in our DFT code, with a search for lower electronic states (149 atoms): 60 s on one H100.", "r²SCAN+rVV10 force constants by finite differences in our DFT code, 3 runs (149 atoms): 2,488 to 4,354 s each on 16 vCPUs (AMD EPYC, Intel Xeon).", "search for the lowest product with the learned potential PET-MAD and D3(BJ) (149 atoms): 333 s on 16 vCPUs (Intel Xeon)."]}